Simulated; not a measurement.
{"formula": "ErTmO2S", "space_group": "P3m1", "property": "refractive index and optical absorption", "method": {"name": "r²SCAN by independent particles, moved to HSE06's gap, without excitons, local fields, phonons or spin–orbit coupling", "program": "our DFT code", "known_error": "We have no test with 4f electrons held in the core, and in our tests on 54 other crystals with direct gaps over 1.2 eV, it missed the refractive index measured below the gap by 3% on average."}, "notes": ["The 4f electrons of Er and Tm are held in the core, so every transition from or to them is missing, and the real crystal can absorb light below these onsets.", "The remaining notes are on the crystal's structure and ground state.", "Er and Tm are calculated as trivalent, with their 4f electrons held in the core, so those moments and levels are left out. Their PAW files are pslibrary's, regenerated with an added f projector that was set by agreement with VASP.", "Tm's empty 4f level may really lie below the conduction band, and narrow the gap.", "The gap in r²SCAN is usually too narrow, unless a real 4f level lies inside it."], "structure": {"cell": {"a": 3.727, "c": 6.506}, "sites": [["Er", "1a", 0, 0, 0], ["Tm", "1b", "1/3", "2/3", 0.4323], ["O", "1a", 0, 0, 0.3467], ["O", "1b", "1/3", "2/3", 0.0888], ["S", "1c", "2/3", "1/3", 0.7155]], "relaxed_in": "r²SCAN", "starting_structure": "a calculated one from the Open Quantum Materials Database"}, "values": {"refractive_index_at_long_wavelengths": 2.15, "electronic_permittivity": 4.63, "refractive_index_at_589_nm": 2.21, "birefringence_at_long_wavelengths": 0.001, "birefringence_at_589_nm": 0.0, "abbe_number": 31, "onset_of_direct_absorption_at_1_per_μm_eV": 4.8, "onset_above_band_gap_eV": 0.63, "onset_of_direct_absorption_at_10_per_μm_eV": 5.64, "direct_absorption_at_589_nm_per_μm": 0, "efficiency_of_an_ideal_solar_cell_0.5_μm_thick_by_direct_absorption_percent": 0.0}, "ground_state": {"method": "r²SCAN", "program": "our DFT code", "energy_above_hull_meV_per_atom": 1, "magnetic_order_without_4f_moments": "none"}, "notes_on_the_results": {"notes": ["Every transition is moved up by 0.63 eV, which makes the least direct gap 4.28 eV, as in HSE06. The band gap in HSE06 is 4.17 eV, and without phonons nothing is absorbed between the two.", "The transition across r²SCAN's least direct gap, at Γ, is weak: its Kane energy 2|p|²/m is 0.02 eV, as a mean over polarisations (0.04 across c and 0.00 along c). That is summed over the 2 transitions within about 0.03 eV of the lowest. The first transition at that point whose mean Kane energy is 1 eV or more lies 0.36 eV higher.", "Direct absorption that is under 1 per μm, but can still matter in a thick piece, begins at the least direct gap of 4.28 eV.", "Some polarisation reaches 1 per μm at 4.67 eV, and at 4.95 eV all of them do, a spread of 0.27 eV. By axis, it is first reached at 4.95 eV across c and 4.67 eV along c.", "Up to 11 eV, the mean ε₂, smoothed by 0.1 eV, has a peak of 10 at 8.5 eV.", "The onsets share the error of HSE06's gap. In our tests on crystals other than halides to which it gave 4 to 6 eV, HSE06 missed 14 measured band gaps by 0.4 eV on average, nearly always too narrow, and 28 edges of absorption by as much, either way."]}, "run_times": {"this_property": ["Our DFT code, HSE06 single point with band energies (5 atoms, 75 k-points, bands at 3 k-points): 33 s on 16 vCPUs (Intel Xeon).", "Our DFT code, r²SCAN single point with independent-particle optics (5 atoms, 243 k-points, 47 bands, k·p interpolation between the k-points): 28 s on 4 vCPUs (Intel Xeon).", "Our DFT code, r²SCAN single point with independent-particle optics (5 atoms, 243 k-points, 1 k-point for the optics, 20 empty bands): 10 s on 4 vCPUs (Intel Xeon).", "Together these used 11 vCPU-minutes."]}}